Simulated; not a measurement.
{"formula": "SrBi2As2", "space_group": "R-3m", "property": "orbital make-up of the electronic states", "method": {"name": "r²SCAN+rVV10, with Löwdin's projections of the states", "program": "our DFT code", "known_error": "In our tests on 61 crystals, our DFT code and VASP agreed within 0.05 eV on a centre and 1 point on a share nine times in ten, but another choice of orbitals often changes a share by 10 to 60% of itself, and typically moves a centre by 0.1 eV, or by 0.3 for an early metal's d and 0.7 for a metal's p."}, "notes": ["Our DFT code projects the states on free atoms' orbitals, made orthogonal by Löwdin's method, and our own script averages over energy, so counts and shares are approximate.", "A shell's centre is the mean energy of the middle 80% of its filled states, over all its element's atoms, and its marks are the means around their 10% and 90% points. Its count includes its share of the bonds, so a formally empty shell has one too.", "Energies are from the Fermi level, and states are counted down to −17 eV. A shell may have gaps between its marks, so its centre is a mean and needn't be a level. Weight in a distant band can pull a mark far out, and the centre too.", "Densities of states are of both spins, and are converged to about 5%, except beside narrow peaks and in dips. Those at the Fermi level are averaged over about 0.1 eV, so beside a steep edge they take in its tail.", "The rest of the states lies in shells that aren't named, such as most elements' outer s, or in no orbital, as between the atoms. Most metals' empty p shells aren't projected on, so their neighbours' counts and shares take in part of that weight.", "The empty d shell of Sr is projected on for the shares, and not for the counts.", "The d shell of Sr is wide enough to take in part of the neighbours' states, so its weight at the Fermi level can be too high.", "These states are calculated without spin–orbit coupling, which would split Bi 6p."], "values": {"filled_shells": {"Bi 6s": {"electrons_per_atom": 1.9, "centre_eV": -11.34, "lower_mark_eV": -13.3, "upper_mark_eV": -5.5}, "Bi 6p": {"electrons_per_atom": 2.9, "centre_eV": -3.58, "lower_mark_eV": null, "upper_mark_eV": -0.9}, "As 4s": {"electrons_per_atom": 1.8, "centre_eV": -10.97, "lower_mark_eV": -13.0, "upper_mark_eV": -7.0}, "As 4p": {"electrons_per_atom": 4.0, "centre_eV": -3.04, "lower_mark_eV": -5.9, "upper_mark_eV": -1.1}}, "states_at_the_fermi_level_per_eV_per_atom": 0.3, "mean_states_per_eV_per_atom_in_ranges_from_the_fermi_level": {"−1.5 to 0 eV": 0.3, "−0.3 to 0 eV": 0.3, "0 to 0.3 eV": 0.36, "0 to 1.5 eV": 0.62}, "shares_at_the_fermi_level_percent": {"Bi 6p": 46, "As 4p": 32, "Sr 4d": 7, "As 4s": 7, "Bi 6s": 3, "the rest": 5}, "states_at_the_fermi_level_per_eV_per_atom_of_its_element": {"Sr 4d": 0.11, "Bi 6s": 0.023, "Bi 6p": 0.34, "As 4s": 0.049, "As 4p": 0.24}}, "structure": {"cell": {"a": 4.591, "c": 24.702}, "sites": [["Sr", "3a", 0, 0, 0], ["Bi", "6c", 0, 0, 0.2133], ["As", "6c", 0, 0, 0.4082]], "relaxed_in": "r²SCAN+rVV10", "starting_structure": "a calculated one from the Alexandria database"}, "ground_state": {"method": "r²SCAN+rVV10", "program": "our DFT code", "energy_above_hull_meV_per_atom": 138, "magnetic_order": "none"}, "notes_on_the_results": {"notes": ["Part of Bi 6p lies far down, among the s bands, which pull its lower mark down to −8.4 eV, so that isn't given as a value.", "Within 1.5 eV of the Fermi level the density of states, per eV and atom and averaged over about 0.1 eV, is highest (0.84) at +0.50 eV. Within 1.5 eV of the Fermi level it is lowest (0.080) at −1.25 eV."]}, "run_times": {"this_property": ["Our DFT code, r²SCAN+rVV10 single point with density of states, 2 runs (5 atoms, 9×9×9 k-mesh, 17×17×17 k-mesh for the density of states): 19 to 20 s each on 16 vCPUs (AMD EPYC).", "Of these, the runs added for the analysis of the shells (methods run: r²SCAN+rVV10) used 5.1 vCPU-minutes.", "Of these, the runs added for the analysis of the Fermi level (methods run: r²SCAN+rVV10) used 5.3 vCPU-minutes.", "A calculation may also rest on runs that weren't added for it."]}}